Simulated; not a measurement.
{"formula": "Hg3NbF6", "space_group": "P-31m", "property": "electric field gradients and quadrupole couplings", "method": {"name": "r²SCAN+rVV10", "program": "dft", "known_error": "These runs use's own PAW data, which differ from the ground state's."}, "notes": ["The gradients are for atoms at rest. Vzz is the tensor's principal value of largest size. A coupling is the size of eQVzz/h, for the isotope's tabulated quadrupole moment Q (Stone, IAEA, INDC(NDS)-0833, 2021). A site's number counts its element's sites in the structure's order.", "Spin–orbit coupling is left out, which can move the gradients at and beside Hg. In our tests it moved some heavy elements' by next to nothing, and Bi's in Bi₂Se₃ by over half."], "caution": "Some of these results are doubtful; see the notes after them.", "values": {"sites": {"Hg1": {"Vzz_1e21_V_per_m2": 34.5, "asymmetry": 0.0, "Vzz_axis": "along c", "isotope": "201Hg", "quadrupole_coupling_size_MHz": 322, "highest_NQR_line_MHz": 161}, "Hg2": {"Vzz_1e21_V_per_m2": 35.5, "asymmetry": 0.0, "Vzz_axis": "along c", "isotope": "201Hg", "quadrupole_coupling_size_MHz": 332, "highest_NQR_line_MHz": 166}, "Nb": {"Vzz_1e21_V_per_m2": -2.85, "asymmetry": 0.0, "isotope": "93Nb", "quadrupole_coupling_size_MHz": 22.0, "highest_NQR_line_MHz": 3.67}, "F": {"Vzz_1e21_V_per_m2": 3.47, "asymmetry": 0.27}}}, "structure": {"cell": {"a": 5.047, "c": 7.419}, "sites": [["Hg", "1a", 0, 0, 0], ["Hg", "2c", "1/3", "2/3", 0], ["Nb", "1b", 0, 0, 0.5], ["F", "6k", 0.3044, 0, 0.3475]], "relaxed_in": "r²SCAN+rVV10", "starting_structure": "a calculated one from the Materials Project"}, "ground_state": {"method": "r²SCAN+rVV10", "program": "dft", "energy_above_hull_meV_per_atom": 0, "magnetic_order": "none"}, "notes_on_the_results": {"notes": ["At Nb and F, a coarser mesh of k-points may change the gradient by up to a quarter, or by 0.04 × 10²¹ V/m² where it is small.", "We haven't compared a gradient at Hg1 and Hg2 with measurement, so the known error doesn't cover it."]}, "run_times": {"this_property": ["r²SCAN+rVV10 single point with electric field gradients (10 atoms, 2,816 k-points): 48 s on 4 vCPUs (Intel Xeon).", "r²SCAN+rVV10 single point with electric field gradients on a coarser k-mesh as a check (10 atoms, 1,296 k-points): 20 s on 4 vCPUs (Intel Xeon).", "Together these used 4.5 vCPU-minutes."]}}